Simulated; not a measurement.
{"formula": "LiVO2(TeO3)", "space_group": "P2_12_12_1", "property": "phonon spectrum", "method": {"name": "harmonic phonons by finite displacements in r²SCAN", "program": "The DFT code for the forces and phonopy 4.13 for the dynamical matrices, with our own scripts for the force constants, their interpolation and the sums", "known_error": "In our tests of r²SCAN on insulators without moments, the highest optical frequency at Γ, without any longitudinal shift, was typically 1.3% from the measured one (91 crystals) and the entropy at 298 K 1.2% (62), with nine in ten within about 6 and 4%, but one soft polar mode was 30% too low. Those tests had phonopy's usual interpolation, and not this one, which hasn't been tested against measurement. It's least sure for the softest sound waves, which it can make too stiff or too soft, and so for the displacements, above all in layers, chains or molecules."}, "notes": ["The force constants are from frozen waves at 8 distinct wavevectors, on a superlattice that is at least 10 Å across.", "The LO–TO splitting is from Born charges and ε∞ found by perturbation theory with r²SCAN.", "The optical frequencies at Γ are without the shift of the longitudinal modes.", "The sums over the modes are given whether or not the crystal survives to each temperature, and leave out anharmonicity and thermal expansion.", "An instability between the calculated wavevectors could be missed, as could a weak one to a uniform strain.", "The Debye temperature is that of a Debye spectrum with the same mean frequency, and can lie far from the usual one, which rests on the sound waves.", "Wavevectors q are in the reciprocal axes of the conventional cell.", "The values leave out spin–orbit coupling.", "The remaining notes are on the crystal's structure and ground state.", "In a chromate or an alkali metal's vanadate, the gap in r²SCAN can be too wide, as four were by 15 to 23% in our tests."], "caution": "The crystal's structure or ground state is in some doubt; see the notes after the results.", "structure": {"cell": {"a": 5.132, "b": 8.331, "c": 9.577}, "sites": [["Li", "4a", 0.037, 0.1195, 0.0262], ["V", "4a", 0.0419, 0.4767, 0.1482], ["Te", "4a", 0.037, 0.1845, 0.6466], ["O", "4a", 0.1589, 0.508, 0.3094], ["O", "4a", 0.1647, 0.0238, 0.5312], ["O", "4a", 0.1843, 0.6758, 0.0811], ["O", "4a", 0.2156, 0.1006, 0.8077], ["O", "4a", 0.2124, 0.3244, 0.0897]], "relaxed_in": "r²SCAN", "starting_structure": "a calculated one from the Materials Project"}, "values": {"has_imaginary_modes": false, "highest_frequency_cm-1": 962, "optical_frequencies_at_gamma_cm-1": [67, 69, 80, 93, 94, 95, 99, 108, 116, 120, 121, 126, 133, 145, 148, 148, 151, 165, 174, 174, 181, 184, 185, 193, 194, 195, 198, 202, 222, 232, 233, 240, 241, 245, 251, 276, 276, 278, 279, 285, 290, 306, 313, 314, 320, 335, 343, 350, 350, 379, 379, 386, 389, 406, 408, 411, 412, 414, 417, 422, 423, 432, 439, 453, 454, 465, 468, 470, 480, 484, 503, 508, 517, 606, 612, 650, 691, 691, 714, 717, 718, 775, 790, 790, 794, 844, 855, 869, 901, 931, 935, 942, 956], "highest_longitudinal_frequency_at_gamma_cm-1": 962, "frequencies_at_zone_boundary_cm-1": {"q = (0, 0, 1/2)": [42, 42, 52, 52, 71, 71, 80, 80, 102, 102, 108, 108, 123, 123, 134, 134, 146, 146, 148, 148, 161, 161, 178, 178, 183, 183, 192, 192, 207, 207, 211, 211, 226, 226, 248, 248, 256, 256, 273, 273, 283, 283, 289, 289, 314, 314, 322, 322, 343, 343, 350, 350, 378, 378, 392, 392, 404, 404, 415, 415, 419, 419, 424, 424, 439, 439, 457, 457, 474, 474, 482, 482, 505, 505, 518, 518, 608, 608, 692, 692, 707, 707, 713, 713, 786, 786, 799, 799, 862, 862, 902, 902, 933, 933, 950, 950], "q = (0, 1/2, 0)": [46, 46, 51, 51, 82, 82, 95, 95, 102, 102, 117, 117, 127, 127, 129, 129, 139, 139, 150, 150, 158, 158, 180, 180, 183, 183, 193, 193, 201, 201, 213, 213, 226, 226, 243, 243, 244, 244, 271, 271, 286, 286, 298, 298, 299, 299, 322, 322, 342, 342, 352, 352, 383, 383, 398, 398, 402, 402, 413, 413, 418, 418, 426, 426, 447, 447, 453, 453, 465, 465, 475, 475, 489, 489, 509, 509, 631, 631, 695, 695, 710, 710, 721, 721, 780, 780, 798, 798, 848, 848, 885, 885, 943, 943, 956, 956], "q = (0, 1/2, 1/2)": [54, 54, 60, 60, 68, 68, 90, 90, 104, 104, 112, 112, 132, 132, 135, 135, 141, 141, 148, 148, 161, 161, 172, 172, 181, 181, 182, 182, 211, 211, 216, 216, 217, 217, 245, 245, 257, 257, 268, 268, 290, 290, 291, 291, 310, 310, 325, 325, 344, 344, 350, 350, 382, 382, 390, 390, 413, 413, 414, 414, 416, 416, 426, 426, 444, 444, 445, 445, 473, 473, 477, 477, 485, 485, 509, 509, 632, 632, 693, 693, 702, 702, 716, 716, 786, 786, 800, 800, 866, 866, 878, 878, 945, 945, 951, 951], "q = (1/2, 0, 1/2)": [61, 61, 70, 70, 81, 81, 94, 94, 110, 110, 113, 113, 124, 124, 129, 129, 150, 150, 155, 155, 173, 173, 178, 178, 185, 185, 190, 190, 199, 199, 212, 212, 233, 233, 236, 236, 250, 250, 256, 256, 276, 276, 291, 291, 317, 317, 322, 322, 345, 345, 349, 349, 369, 369, 372, 372, 402, 402, 404, 404, 417, 417, 419, 419, 445, 445, 464, 464, 478, 478, 487, 487, 501, 501, 507, 507, 611, 611, 661, 661, 709, 709, 723, 723, 812, 812, 813, 813, 855, 855, 868, 868, 942, 942, 949, 949], "q = (1/2, 0, 0)": [64, 64, 69, 69, 83, 83, 93, 93, 105, 105, 115, 115, 129, 129, 132, 132, 142, 142, 153, 153, 178, 178, 181, 181, 182, 182, 190, 190, 202, 202, 211, 211, 229, 229, 234, 234, 246, 246, 262, 262, 272, 272, 294, 294, 310, 310, 320, 320, 345, 345, 350, 350, 369, 369, 376, 376, 397, 397, 405, 405, 414, 414, 430, 430, 436, 436, 458, 458, 482, 482, 491, 491, 496, 496, 509, 509, 607, 607, 661, 661, 696, 696, 754, 754, 800, 800, 817, 817, 848, 848, 874, 874, 941, 941, 949, 949], "q = (1/2, 1/2, 1/2)": [67, 67, 67, 67, 91, 91, 91, 91, 120, 120, 120, 120, 128, 128, 128, 128, 150, 150, 150, 150, 169, 169, 169, 169, 187, 187, 187, 187, 211, 211, 211, 211, 230, 230, 230, 230, 250, 250, 250, 250, 281, 281, 281, 281, 323, 323, 323, 323, 346, 346, 346, 346, 372, 372, 372, 372, 405, 405, 405, 405, 419, 419, 419, 419, 449, 449, 449, 449, 482, 482, 482, 482, 503, 503, 503, 503, 638, 638, 638, 638, 720, 720, 720, 720, 812, 812, 812, 812, 861, 861, 861, 861, 946, 946, 946, 946], "q = (1/2, 1/2, 0)": [74, 74, 74, 74, 87, 87, 97, 97, 111, 111, 118, 118, 125, 125, 133, 133, 146, 146, 152, 152, 168, 168, 181, 181, 181, 181, 189, 189, 209, 209, 212, 212, 222, 222, 234, 234, 243, 243, 254, 254, 272, 272, 293, 293, 314, 314, 320, 320, 339, 339, 356, 356, 372, 372, 374, 374, 402, 402, 406, 406, 416, 416, 425, 425, 442, 442, 453, 453, 480, 480, 488, 488, 498, 498, 504, 504, 622, 622, 650, 650, 703, 703, 753, 753, 799, 799, 817, 817, 849, 849, 871, 871, 942, 942, 949, 949]}, "dispersion_cm-1": {"(ζ, 0, 0)": {"ζ = 0": [0, 0, 0, 67, 69, 89, 93, 94, 95, 99, 108, 118, 120, 126, 133, 135, 145, "…", 905, 931, 935, 942, 962], "ζ = 1/4*": [40, 46, 53, 74, 76, 91, 94, 98, 104, 108, 111, 114, 120, 127, 132, "…", 892, 935, 939, 943, 958], "ζ = 1/2": [64, 64, 69, 69, 83, 83, 93, 93, 105, 105, 115, 115, 129, 129, 132, 132, 142, 142, 153, 153, 178, 178, 181, 181, 182, 182, 190, 190, 202, 202, "…", 817, 817, 848, 848, 874, 874, 941, 941, 949, 949]}, "(0, ζ, 0)": {"ζ = 0": [0, 0, 0, 67, 69, 80, 93, 94, 99, 102, 108, 116, 121, 121, 126, 142, 145, "…", 901, 935, 942, 956, 959], "ζ = 1/4*": [25, 27, 40, 65, 75, 82, 88, 97, 98, 103, 113, 119, 121, 124, 131, "…", 896, 939, 943, 956, 957], "ζ = 1/2": [46, 46, 51, 51, 82, 82, 95, 95, 102, 102, 117, 117, 127, 127, 129, 129, 139, 139, 150, 150, 158, 158, 180, 180, 183, 183, 193, 193, 201, 201, "…", 798, 798, 848, 848, 885, 885, 943, 943, 956, 956]}, "(0, 0, ζ)": {"ζ = 0": [0, 0, 0, 69, 70, 80, 93, 94, 95, 103, 108, 116, 120, 121, 127, 133, 146, "…", 902, 931, 937, 942, 956], "ζ = 1/4*": [23, 26, 35, 66, 69, 78, 78, 94, 96, 105, 106, 119, 119, 122, 128, 134, "…", 902, 931, 935, 945, 954], "ζ = 1/2": [42, 42, 52, 52, 71, 71, 80, 80, 102, 102, 108, 108, 123, 123, 134, 134, 146, 146, 148, 148, 161, 161, 178, 178, 183, 183, 192, 192, 207, 207, "…", 799, 799, 862, 862, 902, 902, 933, 933, 950, 950]}}, "density_of_states": {"bin_width_cm-1": 50, "percent_of_modes": [1, 7, 10, 10, 9, 7, 7, 7, 10, 7, 3, 0, 2, 2, 3, 2, 3, 4, 3, 1]}, "mean_frequency_cm-1": 381, "mean_frequency_by_element_cm-1": {"Li": 330, "V": 388, "Te": 182, "O": 430}, "debye_temperature_of_the_mean_frequency_K": 732, "widest_gap_cm-1": 71, "branch_groups": [{"branches": 48, "range_cm-1": [0, 326], "kinetic_energy_percent": {"O": 55, "Te": 22, "V": 12, "Li": 11}}, {"branches": 4, "range_cm-1": [335, 358], "kinetic_energy_percent": {"Li": 54, "O": 37}}, {"branches": 24, "range_cm-1": [368, 529], "kinetic_energy_percent": {"O": 64, "Li": 19, "V": 14}}, {"branches": 16, "range_cm-1": [600, 905], "kinetic_energy_percent": {"O": 87}}, {"branches": 4, "range_cm-1": [931, 962], "kinetic_energy_percent": {"O": 77, "V": 22}}], "zero_point_energy_meV_per_atom": 70.9, "vibrational_free_energy_meV_per_atom": {"50 K": 71, "100 K": 69, "200 K": 60, "298 K": 43, "600 K": -44, "1000 K": -213}, "vibrational_entropy_J_per_K_mol_atoms": {"50 K": 1.5, "100 K": 5.2, "200 K": 13.0, "298 K": 19.7, "600 K": 34.3, "1000 K": 46.4}, "isochoric_heat_capacity_J_per_K_mol_atoms": {"50 K": 3.1, "100 K": 8.0, "200 K": 14.8, "298 K": 18.5, "600 K": 22.8, "1000 K": 24.1}, "isochoric_specific_heat_at_298_K_J_per_g_K": 0.558, "mean_on_site_force_constant_N_per_m": {"Li": 49, "V": 673, "Te": 423, "O": 238}, "rms_displacement_along_one_axis_at_298_K_Å": {"Li": 0.132, "V": 0.081, "Te": 0.081, "O": 0.11}, "rms_displacement_along_one_axis_at_0_K_Å": {"Li": 0.091, "V": 0.04, "Te": 0.034, "O": 0.063}, "rms_displacement_by_axis_at_298_K_Å": {"Li": {"a": 0.119, "b": 0.123, "c": 0.153}, "V": {"a": 0.079, "b": 0.082, "c": 0.083}, "Te": {"a": 0.084, "b": 0.079, "c": 0.079}, "O": {"a": 0.112, "b": 0.115, "c": 0.104}}}, "ground_state": {"method": "r²SCAN", "program": "dft", "energy_above_hull_meV_per_atom": 0, "magnetic_order": "none"}, "notes_on_the_results": {"notes": ["For the interpolation, each force constant, apart from the dipoles' part, which is summed by Ewald's method, is shared among its pair's periodic images, with weights that fall as the seventh power of their distance, and the shares are then adjusted to meet Born and Huang's conditions of rotational invariance and zero stress. That leaves the modes at the superlattice's own wavevectors as they were calculated.", "The zone's boundary is listed only where a wave doubles the cell. The softest mode there has 55% of its kinetic energy on Te, 26% on O and 17% on V.", "The dispersion's lines are in the reciprocal axes of the conventional cell, and run from Γ up to the wave that doubles the primitive cell. A point with * is interpolated, which is least sure for the lowest branches, and can make a real mode imaginary, or an imaginary one real. At ζ = 0 the longitudinal modes have their shift for that direction. Only the lowest and the highest modes are listed, and … stands for the rest.", "The remaining notes are on the crystal's structure and ground state.", "Learned potentials relaxed some other structures of this formula and put them higher, and DFT didn't calculate them, so one may still be lower."]}, "run_times": {"this_property": ["r²SCAN single point (32 atoms, 64 k-points): 1.7 min on 4 vCPUs (Intel Xeon).", "r²SCAN single point, 216 runs: from 10 s (32 atoms, 64 k-points) to 1.9 min (64 atoms, 32 k-points) on 16 vCPUs, summing to 3.4 h.", "r²SCAN DFPT permittivity and Born charges with their ground state (32 atoms, 24 k-points, further k-points of its own for the field's response): 31 s on 16 vCPUs (Intel Xeon).", "phonopy, phonon spectrum and thermal properties from given force constants (32 atoms): 8 s on 4 vCPUs (AMD EPYC).", "phonopy, phonon spectrum and thermal properties from given force constants (32 atoms): 69 s on 1 vCPU (Intel Xeon).", "phonopy, phonon density of states from given force constants (32 atoms): 13 s on 1 vCPU (Intel Xeon).", "phonopy, phonon dispersion from given force constants (32 atoms): 2 s on 1 vCPU (Intel Xeon).", "Together these used 54 vCPU-hours."]}}